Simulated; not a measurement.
{"formula": "SrFe12O19", "space_group": "P6_3/mmc", "property": "surface energy and band edges", "of": {"face": "(1 0 -1 0)", "termination": "Sr (out of SrFe6O2), with O at 0.16 Å, half a plane of O at 0.83 Å, Fe6O2 (out of SrFe6O2) at 1.70 Å and 2 O at 1.80 Å beneath it as cut"}, "method": {"name": "r²SCAN+U (U = 2.5 eV on Fe) on a slab", "program": "dft"}, "notes": ["The cut isn't flat, but goes round some atoms.", "The cut breaks 13.2 Fe–O (1.86 to 2.09 Å) and 5.9 Sr–O (2.81 to 2.95 Å) bonds per nm², for the two new faces together.", "With a U, the d or f electrons at a face may have several states, and no other was sought.", "The slab is bare and stoichiometric. A learned potential (PET-OMat) chose its cut and starting positions, from which r²SCAN+U relaxed it, with its middle held.", "The remaining notes are on the crystal's structure and ground state.", "In our tests on oxides, the gap in r²SCAN with a U missed measured ones by 0.5 eV on average, and was about as often too wide as too narrow.", "r²SCAN+U can choose the wrong magnetic order, or give one to a crystal that really has none."], "caution": "Some of these results are doubtful; see the notes after them.", "values": {"surface_energy_J_per_m2": null, "ionisation_energy_eV": null, "electron_affinity_eV": null}, "structure": {"cell": {"a": 5.901, "c": 23.041}, "sites": [["Sr", "2c", "1/3", "2/3", 0.25], ["Fe", "2a", 0, 0, 0], ["Fe", "2b", 0, 0, 0.25], ["Fe", "4f", "1/3", "2/3", 0.5272], ["Fe", "4f", "1/3", "2/3", 0.6909], ["Fe", "12k", 0.1688, 0.3376, 0.1092], ["O", "4e", 0, 0, 0.1521], ["O", "4f", "1/3", "2/3", 0.0553], ["O", "6h", 0.8181, 0.6362, 0.25], ["O", "12k", 0.1569, 0.3138, 0.5526], ["O", "12k", 0.4957, 0.9914, 0.1514]], "relaxed_in": "r²SCAN+U (U = 2.5 eV on Fe)", "starting_structure": "a measured one from the Crystallography Open Database", "slab": {"atoms": 256, "thickness_A": 20.4, "surface_cell": {"a": 5.9, "b": 23.04, "gamma": 90.0}}}, "ground_state": {"method": "r²SCAN+U", "program": "dft", "energy_above_hull_meV_per_atom": 1, "magnetic_order": "ferrimagnetic"}, "notes_on_the_results": {"notes": ["The slab, or the cell that it's set against, may not have kept the crystal's state of spins and orbitals, since the slab has under a quarter of that cell's gap. So its figures are unreliable, and none is given as a value."], "on_the_method": {"known_error": "None applies, since it gives no value."}}, "run_times": {"this_property": ["The learned potential PET-OMat, first guess at the structure, which DFT may not use (64 atoms): 18 s on 4 vCPUs (AMD EPYC).", "The learned potential PET-OMat, screening and relaxations of candidate slabs, 4 runs: from 13 s (at most 96 atoms) to 20 min (at most 200 atoms, 4 faces) on 16 vCPUs, summing to 27 min.", "r²SCAN+U single point, 4 runs (spin-polarised): from 23 s (64 atoms, 32 k-points) to 17 min (128 atoms, 100 k-points, cell with vacuum) on 16 vCPUs (AMD EPYC), summing to 36 min.", "r²SCAN+U single point (256 atoms, 30 k-points, spin-polarised, cell with vacuum): 15 min on 32 vCPUs (Intel Xeon).", "r²SCAN+U single point, 2 runs (64 atoms, spin-polarised): 5 s (300 k-points) and 14 s (390 k-points) on one H100 GPU.", "r²SCAN+U relaxation in a fixed cell (192 atoms, 3 k-points, spin-polarised, cell with vacuum, 10 steps): 4.2 min on 16 vCPUs (AMD EPYC).", "r²SCAN+U relaxation in a fixed cell, 2 runs (14 k-points, spin-polarised, cell with vacuum, 6 steps): 7.6 min (192 atoms) and 16 min (256 atoms) on 32 vCPUs (AMD EPYC).", "r²SCAN+U single point with band energies (64 atoms, 16 k-points, bands at 1 k-point, spin-polarised): 16 s on 16 vCPUs (AMD EPYC).", "HSE06 single point (64 atoms, 9 k-points, spin-polarised): 39 s on 32 vCPUs (AMD EPYC).", "Together these used 39 vCPU-hours and 19 s of an H100.", "These runs were for 2 cuts of its faces together."]}}